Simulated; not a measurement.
{"formula": "(Br3)(AsF6)", "space_group": "P-1", "property": "orbital make-up of the electronic states", "method": {"name": "r²SCAN+rVV10, with Löwdin's projections of the states", "program": "our DFT code", "known_error": "In our tests on 61 crystals, our DFT code and VASP agreed within 0.05 eV on a centre and 1 point on a share nine times in ten, but another choice of orbitals often changes a share by 10 to 60% of itself, and typically moves a centre by 0.1 eV, or by 0.3 for an early metal's d and 0.7 for a metal's p."}, "notes": ["Our DFT code projects the states on free atoms' orbitals, made orthogonal by Löwdin's method, and our own script averages over energy, so counts and shares are approximate.", "A shell's centre is the mean energy of the middle 80% of its filled states, over all its element's atoms, and its marks are the means around their 10% and 90% points. Its count includes its share of the bonds, so a formally empty shell has one too.", "What a shell has below the lowest energy that is counted, as in the 2s bands of N, O and F, is left out, so its count can be short.", "Energies are from the valence-band top, and states are counted down to −12 eV, or −17 for As 4s. A shell may have gaps between its marks, so its centre is a mean and needn't be a level. Weight in a distant band can pull a mark far out, and the centre too.", "The shares of the highest filled and the lowest empty state are means over any states that are degenerate with them. Those within 0.3 eV can differ, since a flatter band nearby can outweigh that state.", "The rest of the states lies in shells that aren't named, such as most elements' outer s, or in no orbital, as between the atoms.", "These states are calculated without spin–orbit coupling, which would split Br 4p.", "The remaining notes are on the crystal's structure and ground state.", "In a crystal of molecules, the gap in r²SCAN+rVV10 was typically 35 to 45% narrower than by G₀W₀ in our tests."], "structure": {"cell": {"a": 5.293, "b": 7.598, "c": 9.639, "alpha": 91.17, "beta": 79.49, "gamma": 80.23}, "sites": [["As", "2i", 0.0526, 0.2313, 0.1993], ["Br", "2i", 0.293, 0.2311, 0.5465], ["Br", "2i", 0.3203, 0.1789, 0.7797], ["Br", "2i", 0.4088, 0.6305, 0.1717], ["F", "2i", 0.0312, 0.0287, 0.2787], ["F", "2i", 0.0872, 0.4353, 0.1213], ["F", "2i", 0.1788, 0.6568, 0.6645], ["F", "2i", 0.1799, 0.7993, 0.8979], ["F", "2i", 0.2966, 0.1209, 0.0653], ["F", "2i", 0.2992, 0.2614, 0.2941]], "relaxed_in": "r²SCAN+rVV10", "starting_structure": "a calculated one from the Materials Project"}, "values": {"filled_shells": {"As 4s": {"electrons_per_atom": 0.6, "centre_eV": -10.33, "lower_mark_eV": -10.4, "upper_mark_eV": -10.3}, "As 4p": {"electrons_per_atom": 0.9, "centre_eV": -6.57, "lower_mark_eV": -6.8, "upper_mark_eV": -5.4}, "Br 4p": {"electrons_per_atom": 4.6, "centre_eV": -2.35, "lower_mark_eV": -5.5, "upper_mark_eV": -0.3}, "F 2p": {"electrons_per_atom": 5.5, "centre_eV": -3.75, "lower_mark_eV": -6.7, "upper_mark_eV": -2.3}}, "shares_within_0.3_eV_of_the_valence_band_top_percent": {"Br 4p": 98, "F 2p": 2}, "shares_within_0.3_eV_of_the_conduction_band_bottom_percent": {"Br 4p": 88, "F 2p": 5, "the rest": 7}, "shares_of_the_highest_filled_state_percent": {"Br 4p": 97, "F 2p": 2}, "shares_of_the_lowest_empty_state_percent": {"Br 4p": 87, "F 2p": 4, "As 4s": 2, "the rest": 7}}, "ground_state": {"method": "r²SCAN+rVV10", "program": "our DFT code", "energy_above_hull_meV_per_atom": 0, "magnetic_order": "none"}, "run_times": {"this_property": ["Our DFT code, r²SCAN+rVV10 single point with density of states (20 atoms, 60 k-points, 528-point k-mesh for the density of states): 42 s on 16 vCPUs (AMD EPYC)."]}}